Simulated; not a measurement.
{"formula": "CaIn3", "space_group": "I4/mmm", "property": "Bader charges", "method": {"name": "r²SCAN, with Bader's analysis of the density", "program": "our DFT code", "known_error": "In our tests on over 100 crystals, our DFT code's and VASP's mean charges of an element differed by 0.01 e in the median, and by about 0.3 e at most, in perchlorates, where our DFT code's match a calculation with all the electrons."}, "notes": ["A Bader charge is not an oxidation state: in a salt it's usually smaller, and in an alloy it also counts how the atoms share the space.", "Our own script averages the atoms' charges, and gives any maximum of the density on a bond between two like atoms of a non-metal or metalloid to those atoms.", "Electrons between the atoms, as in an electride, count as an atom's unless the density has a maximum there."], "structure": {"cell": {"a": 4.624, "c": 9.817}, "sites": [["Ca", "2a", 0, 0, 0], ["In", "2b", 0, 0, 0.5], ["In", "4d", 0, 0.5, 0.25]], "relaxed_in": "r²SCAN", "starting_structure": "a calculated one from the Alexandria database"}, "values": {"mean_charges_e": {"Ca": 1.31, "In": -0.44}, "mean_basin_volumes_Å3": {"Ca": 14.7, "In": 30.1}}, "ground_state": {"method": "r²SCAN", "program": "our DFT code", "energy_above_hull_meV_per_atom": 82, "magnetic_order": "none"}, "notes_on_the_results": {"notes": ["The remaining notes are on the crystal's structure and ground state.", "Another structure of this formula, one built by analogy with a form of EuIn₃, in space group Pm-3m, lies 52 meV per atom below the crystal."]}, "run_times": {"this_property": ["Our DFT code, r²SCAN single point with Bader charges (4 atoms, 2,025 k-points): 11 s on 4 vCPUs (AMD EPYC)."]}}